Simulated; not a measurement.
{"material": "amorphous Si₀.₈Nb₀.₂O₂.₁ on 4H-SiC", "family": "amorphous insulators on GaN and silicon carbide", "design": {"channel": "4H-SiC", "host": "Si", "guest": "Nb", "share": 0.2, "nitrogen": 0}, "what": "one periodic stack of amorphous Si₀.₈Nb₀.₂O₂.₁ and 4H-SiC(0001), with two interfaces", "formula": "Nb6C120H24O75Si144", "method": "Quenched from the melt with the learned potential PET-MAD, and partly relaxed in r²SCAN with the channel's inner planes held. The barriers use this stack's line-up, HSE06 edges for the channel, and dielectric-dependent PBE0 edges for the vibrating glass. The channel is two mirrored halves, whose backs are capped with hydrogen and face each other across a gap.", "check_against_measurements": {"summary": "Barriers for holes were compared with 18 photoemission values from three groups, mostly of simple oxides on GaN. A change of insulator within one group's values was 0.63 eV off, against 1.03 eV for predicting no change, but among the metal oxides alone it was hardly better than predicting no change. Barriers for electrons failed the same check (1.6 eV off, no better than no change), and oxynitrides, the interface's own dipole and the other properties are unchecked.", "properties": {"barrier for holes": {"bar": "missed, with an error in a change of 0.63 eV, where 0.5 was allowed and predicting no change gives 1.03", "least_change_taken_as_resolved": "0.65 eV"}}, "failed": {"barrier for electrons": "an error in a change of 1.63 eV, against a bar of 0.50 and 1.60 for predicting no change"}}, "known_limit": "Against 12 measured cases on GaN and SiC, ten of this method's conduction edges were within about 0.8 eV, as often high as low. MgO's was about 3 eV too low, and that of an oxide of Al and Ti 1.5 eV too high. So a change in the barrier for electrons between insulators was no better than predicting none.", "caveats": ["By our own rule, a cell is partly crystallised if its cations' strongest Bragg peak is over half a perfect crystal's. Glassy ones have 0.15 to 0.4 of it, and some lie between.", "The hybrid's gaps of these glasses can miss those of real films by about 2 eV either way. Silica's is 9.9 eV against a measured 8.9 (Afanas'ev and Stesmans, 2000), and MgO's barriers on GaN are 2.3 eV for holes and 0.1 for electrons, against a measured 1.2 and 2.8 (Supardan and colleagues, 2019)."], "against_photoemission": "This very pair wasn't compared. In the check's SiO₂ on 4H-SiC, the insulator's conduction edge over the channel's valence edge is 0.13 eV above one group's measured value, and the barrier for holes is 0.88 eV above one group's measured value. This design may miss by another amount.", "quench_ps": 13.8, "partly_crystallised": false, "strongest_bragg_peak_of_the_cations": 0.309, "barriers_ev": {"electrons": 1.186, "holes": 3.202}, "r2scan_gap_at_one_k_point_ev": 0.633, "largest_force_left_ev_angstrom": 0.051, "structure_from_learned_potential": {"lattice_angstrom": [[9.228, 5.328, 0.0], [-9.228, 5.328, 0.0], [0.0, 0.0, 45.285]], "sites_fractional": [["Si", 0.0042, 0.5069, 0.604], ["Si", 0.1647, 0.8353, 0.6036], ["Si", 0.9943, 0.002, 0.6063], ["Si", 0.1662, 0.3355, 0.6048], ["Si", 0.3313, 0.6713, 0.6044], ["Si", 0.3344, 0.1736, 0.6046], ["Si", 0.4953, 0.5029, 0.6047], ["Si", 0.6683, 0.8409, 0.6061], ["Si", 0.4992, 0.0069, 0.604], ["Si", 0.671, 0.3348, 0.6013], ["Si", 0.8213, 0.6609, 0.6084], ["Si", 0.8316, 0.1668, 0.6045], ["C", 0.1677, 0.6715, 0.5891], ["C", 0.3309, 0.005, 0.5912], ["C", 0.1645, 0.1669, 0.5919], ["C", 0.3304, 0.5031, 0.5908], ["C", 0.5002, 0.8378, 0.5924], ["C", 0.5013, 0.3378, 0.5907], ["C", 0.6629, 0.6698, 0.5927], ["C", 0.8326, 0.0021, 0.5902], ["C", 0.6673, 0.1665, 0.5894], ["C", 0.8356, 0.5057, 0.5912], ["C", 0.9926, 0.832, 0.5939], ["C", 0.9992, 0.3355, 0.5921], ["Si", 0.167, 0.6673, 0.5486], ["Si", 0.3328, 0.0011, 0.5493], ["Si", 0.1659, 0.1661, 0.5497], ["Si", 0.3327, 0.5006, 0.5493], ["Si", 0.5004, 0.8342, 0.5499], ["Si", 0.4998, 0.334, 0.5491], ["Si", 0.6663, 0.6675, 0.5501], ["Si", 0.8331, 0.0001, 0.5493], ["Si", 0.667, 0.166, 0.5486], ["Si", 0.8343, 0.5022, 0.5494], ["Si", 0.9976, 0.8325, 0.5505], ["Si", 0.9999, 0.3336, 0.5497], ["C", 0.1667, 0.5, 0.5358], ["C", 0.3333, 0.8333, 0.5358], ["C", 0.1667, 1.0, 0.5358], ["C", 0.3333, 0.3333, 0.5358], ["C", 0.5, 0.6667, 0.5358], ["C", 0.5, 0.1667, 0.5358], ["C", 0.6667, 0.5, 0.5358], ["C", 0.8333, 0.8333, 0.5358], ["C", 0.6667, 1.0, 0.5358], ["C", 0.8333, 0.3333, 0.5358], ["C", 0.0, 0.6667, 0.5358], ["C", 0.0, 0.1667, 0.5358], ["Si", 0.1667, 0.5, 0.494], ["Si", 0.3333, 0.8333, 0.494], ["Si", 0.1667, 1.0, 0.494], ["Si", 0.3333, 0.3333, 0.494], ["Si", 0.5, 0.6667, 0.494], ["Si", 0.5, 0.1667, 0.494], ["Si", 0.6667, 0.5, 0.494], ["Si", 0.8333, 0.8333, 0.494], ["Si", 0.6667, 1.0, 0.494], ["Si", 0.8333, 0.3333, 0.494], ["Si", 0.0, 0.6667, 0.494], ["Si", 0.0, 0.1667, 0.494], ["C", 0.1667, 0.6667, 0.48], ["C", 0.3333, 0.0, 0.48], ["C", 0.1667, 0.1667, 0.48], ["C", 0.3333, 0.5, 0.48], ["C", 0.5, 0.8333, 0.48], ["C", 0.5, 0.3333, 0.48], ["C", 0.6667, 0.6667, 0.48], ["C", 0.8333, 0.0, 0.48], ["C", 0.6667, 0.1667, 0.48], ["C", 0.8333, 0.5, 0.48], ["C", 0.0, 0.8333, 0.48], ["C", 0.0, 0.3333, 0.48], ["Si", 0.1667, 0.6667, 0.4383], ["Si", 0.3333, 0.0, 0.4383], ["Si", 0.1667, 0.1667, 0.4383], ["Si", 0.3333, 0.5, 0.4383], ["Si", 0.5, 0.8333, 0.4383], ["Si", 0.5, 0.3333, 0.4383], ["Si", 0.6667, 0.6667, 0.4383], ["Si", 0.8333, 0.0, 0.4383], ["Si", 0.6667, 0.1667, 0.4383], ["Si", 0.8333, 0.5, 0.4383], ["Si", 0.0, 0.8333, 0.4383], ["Si", 0.0, 0.3333, 0.4383], ["C", 1.0, 0.5, 0.4246], ["C", 0.1667, 0.8333, 0.4246], ["C", 0.0, 0.0, 0.4246], ["C", 0.1667, 0.3333, 0.4246], ["C", 0.3333, 0.6667, 0.4246], ["C", 0.3333, 0.1667, 0.4246], ["C", 0.5, 0.5, 0.4246], ["C", 0.6667, 0.8333, 0.4246], ["C", 0.5, 1.0, 0.4246], ["C", 0.6667, 0.3333, 0.4246], ["C", 0.8333, 0.6667, 0.4246], ["C", 0.8333, 0.1667, 0.4246], ["Si", 1.0, 0.5, 0.3827], ["Si", 0.1667, 0.8333, 0.3827], ["Si", 0.0, 0.0, 0.3827], ["Si", 0.1667, 0.3333, 0.3827], ["Si", 0.3333, 0.6667, 0.3827], ["Si", 0.3333, 0.1667, 0.3827], ["Si", 0.5, 0.5, 0.3827], ["Si", 0.6667, 0.8333, 0.3827], ["Si", 0.5, 1.0, 0.3827], ["Si", 0.6667, 0.3333, 0.3827], ["Si", 0.8333, 0.6667, 0.3827], ["Si", 0.8333, 0.1667, 0.3827], ["C", 0.1667, 0.6667, 0.3688], ["C", 0.3333, 0.0, 0.3688], ["C", 0.1667, 0.1667, 0.3688], ["C", 0.3333, 0.5, 0.3688], ["C", 0.5, 0.8333, 0.3688], ["C", 0.5, 0.3333, 0.3688], ["C", 0.6667, 0.6667, 0.3688], ["C", 0.8333, 0.0, 0.3688], ["C", 0.6667, 0.1667, 0.3688], ["C", 0.8333, 0.5, 0.3688], ["C", 0.0, 0.8333, 0.3688], ["C", 0.0, 0.3333, 0.3688], ["H", 0.1667, 0.6667, 0.3452], ["H", 0.3333, 0.0, 0.3452], ["H", 0.1667, 0.1667, 0.3452], ["H", 0.3333, 0.5, 0.3452], ["H", 0.5, 0.8333, 0.3452], ["H", 0.5, 0.3333, 0.3452], ["H", 0.6667, 0.6667, 0.3452], ["H", 0.8333, 0.0, 0.3452], ["H", 0.6667, 0.1667, 0.3452], ["H", 0.8333, 0.5, 0.3452], ["H", 0.0, 0.8333, 0.3452], ["H", 0.0, 0.3333, 0.3452], ["Si", 0.9979, 0.4948, 0.9987], ["Si", 0.1684, 0.8363, 0.9995], ["Si", 0.002, 0.0061, 0.0008], ["Si", 0.1646, 0.3357, 0.0003], ["Si", 0.3394, 0.6644, 0.9977], ["Si", 0.3337, 0.1683, 0.0008], ["Si", 0.5067, 0.504, 0.9995], ["Si", 0.6745, 0.8424, 0.9977], ["Si", 0.4946, 0.003, 0.9978], ["Si", 0.6678, 0.3382, 0.9991], ["Si", 0.8354, 0.6696, 0.0005], ["Si", 0.8275, 0.1663, 0.002], ["C", 0.1686, 0.6658, 0.0113], ["C", 0.3322, 0.0007, 0.0148], ["C", 0.1683, 0.1705, 0.0139], ["C", 0.3367, 0.5, 0.0133], ["C", 0.5024, 0.8373, 0.0111], ["C", 0.5011, 0.3356, 0.0138], ["C", 0.6693, 0.6729, 0.0136], ["C", 0.8352, 0.0027, 0.015], ["C", 0.6607, 0.1685, 0.0134], ["C", 0.8357, 0.5019, 0.0138], ["C", 0.0018, 0.8368, 0.0131], ["C", 0.998, 0.3328, 0.0149], ["Si", 0.1673, 0.6664, 0.0545], ["Si", 0.3335, 1.0, 0.0558], ["Si", 0.1669, 0.1675, 0.0557], ["Si", 0.3343, 0.5002, 0.0552], ["Si", 0.5005, 0.8342, 0.0543], ["Si", 0.5003, 0.3337, 0.0554], ["Si", 0.6669, 0.6682, 0.0552], ["Si", 0.8334, 0.9999, 0.0559], ["Si", 0.6647, 0.167, 0.0553], ["Si", 0.8338, 0.4999, 0.0554], ["Si", 0.0002, 0.8339, 0.0554], ["Si", 0.9997, 0.3334, 0.0559], ["C", 0.1667, 0.5, 0.0694], ["C", 0.3333, 0.8333, 0.0694], ["C", 0.1667, 1.0, 0.0694], ["C", 0.3333, 0.3333, 0.0694], ["C", 0.5, 0.6667, 0.0694], ["C", 0.5, 0.1667, 0.0694], ["C", 0.6667, 0.5, 0.0694], ["C", 0.8333, 0.8333, 0.0694], ["C", 0.6667, 1.0, 0.0694], ["C", 0.8333, 0.3333, 0.0694], ["C", 0.0, 0.6667, 0.0694], ["C", 0.0, 0.1667, 0.0694], ["Si", 0.1667, 0.5, 0.1112], ["Si", 0.3333, 0.8333, 0.1112], ["Si", 0.1667, 1.0, 0.1112], ["Si", 0.3333, 0.3333, 0.1112], ["Si", 0.5, 0.6667, 0.1112], ["Si", 0.5, 0.1667, 0.1112], ["Si", 0.6667, 0.5, 0.1112], ["Si", 0.8333, 0.8333, 0.1112], ["Si", 0.6667, 1.0, 0.1112], ["Si", 0.8333, 0.3333, 0.1112], ["Si", 0.0, 0.6667, 0.1112], ["Si", 0.0, 0.1667, 0.1112], ["C", 0.1667, 0.6667, 0.1251], ["C", 0.3333, 0.0, 0.1251], ["C", 0.1667, 0.1667, 0.1251], ["C", 0.3333, 0.5, 0.1251], ["C", 0.5, 0.8333, 0.1251], ["C", 0.5, 0.3333, 0.1251], ["C", 0.6667, 0.6667, 0.1251], ["C", 0.8333, 0.0, 0.1251], ["C", 0.6667, 0.1667, 0.1251], ["C", 0.8333, 0.5, 0.1251], ["C", 0.0, 0.8333, 0.1251], ["C", 0.0, 0.3333, 0.1251], ["Si", 0.1667, 0.6667, 0.1668], ["Si", 0.3333, 0.0, 0.1668], ["Si", 0.1667, 0.1667, 0.1668], ["Si", 0.3333, 0.5, 0.1668], ["Si", 0.5, 0.8333, 0.1668], ["Si", 0.5, 0.3333, 0.1668], ["Si", 0.6667, 0.6667, 0.1668], ["Si", 0.8333, 0.0, 0.1668], ["Si", 0.6667, 0.1667, 0.1668], ["Si", 0.8333, 0.5, 0.1668], ["Si", 0.0, 0.8333, 0.1668], ["Si", 0.0, 0.3333, 0.1668], ["C", 1.0, 0.5, 0.1806], ["C", 0.1667, 0.8333, 0.1806], ["C", 0.0, 0.0, 0.1806], ["C", 0.1667, 0.3333, 0.1806], ["C", 0.3333, 0.6667, 0.1806], ["C", 0.3333, 0.1667, 0.1806], ["C", 0.5, 0.5, 0.1806], ["C", 0.6667, 0.8333, 0.1806], ["C", 0.5, 1.0, 0.1806], ["C", 0.6667, 0.3333, 0.1806], ["C", 0.8333, 0.6667, 0.1806], ["C", 0.8333, 0.1667, 0.1806], ["Si", 1.0, 0.5, 0.2224], ["Si", 0.1667, 0.8333, 0.2224], ["Si", 0.0, 0.0, 0.2224], ["Si", 0.1667, 0.3333, 0.2224], ["Si", 0.3333, 0.6667, 0.2224], ["Si", 0.3333, 0.1667, 0.2224], ["Si", 0.5, 0.5, 0.2224], ["Si", 0.6667, 0.8333, 0.2224], ["Si", 0.5, 1.0, 0.2224], ["Si", 0.6667, 0.3333, 0.2224], ["Si", 0.8333, 0.6667, 0.2224], ["Si", 0.8333, 0.1667, 0.2224], ["C", 0.1667, 0.6667, 0.2363], ["C", 0.3333, 0.0, 0.2363], ["C", 0.1667, 0.1667, 0.2363], ["C", 0.3333, 0.5, 0.2363], ["C", 0.5, 0.8333, 0.2363], ["C", 0.5, 0.3333, 0.2363], ["C", 0.6667, 0.6667, 0.2363], ["C", 0.8333, 0.0, 0.2363], ["C", 0.6667, 0.1667, 0.2363], ["C", 0.8333, 0.5, 0.2363], ["C", 0.0, 0.8333, 0.2363], ["C", 0.0, 0.3333, 0.2363], ["H", 0.1667, 0.6667, 0.26], ["H", 0.3333, 0.0, 0.26], ["H", 0.1667, 0.1667, 0.26], ["H", 0.3333, 0.5, 0.26], ["H", 0.5, 0.8333, 0.26], ["H", 0.5, 0.3333, 0.26], ["H", 0.6667, 0.6667, 0.26], ["H", 0.8333, 0.0, 0.26], ["H", 0.6667, 0.1667, 0.26], ["H", 0.8333, 0.5, 0.26], ["H", 0.0, 0.8333, 0.26], ["H", 0.0, 0.3333, 0.26], ["O", 0.962, 0.2753, 0.7563], ["Si", 0.8024, 0.6324, 0.738], ["Si", 0.6843, 0.5147, 0.9498], ["O", 0.7741, 0.5879, 0.8121], ["Si", 0.7342, 0.5472, 0.6765], ["Nb", 0.888, 0.1044, 0.7338], ["O", 0.3795, 0.4623, 0.9171], ["Si", 0.3627, 0.9755, 0.8063], ["O", 0.2815, 0.0146, 0.9147], ["O", 0.1103, 0.5658, 0.7713], ["O", 0.5206, 0.3536, 0.7915], ["Si", 0.1721, 0.6801, 0.6531], ["O", 0.8915, 0.9722, 0.9057], ["O", 0.806, 0.1534, 0.967], ["O", 0.2893, 0.4227, 0.8623], ["O", 0.8309, 0.1506, 0.6407], ["O", 0.6281, 0.8684, 0.8636], ["O", 0.3217, 0.2696, 0.7483], ["O", 0.7247, 0.6313, 0.7063], ["O", 0.6829, 0.3218, 0.6365], ["Si", 0.4122, 0.2259, 0.7699], ["O", 0.6899, 0.8677, 0.6423], ["O", 0.3828, 0.0424, 0.8383], ["O", 0.0791, 0.1728, 0.7193], ["O", 0.3821, 0.0705, 0.693], ["O", 0.5196, 0.0002, 0.7941], ["O", 0.8705, 0.5249, 0.6828], ["O", 0.3569, 0.6452, 0.9625], ["O", 0.7429, 0.7036, 0.8683], ["Nb", 0.8673, 0.0424, 0.9409], ["O", 0.6518, 0.1622, 0.6928], ["O", 0.1578, 0.6916, 0.688], ["Nb", 0.4717, 0.1344, 0.8748], ["O", 0.7731, 0.3685, 0.8099], ["O", 0.8257, 0.6549, 0.9645], ["O", 0.0343, 0.5322, 0.6395], ["O", 0.1076, 0.9778, 0.8593], ["O", 0.4289, 0.289, 0.8817], ["Si", 0.8575, 0.5166, 0.8318], ["O", 0.2534, 0.805, 0.8019], ["Si", 0.3322, 0.3473, 0.6562], ["O", 0.3482, 0.7055, 0.8611], ["O", 0.5208, 0.2061, 0.7467], ["O", 0.1863, 0.3315, 0.6409], ["O", 0.3154, 0.678, 0.6407], ["O", 0.4985, 0.0383, 0.6393], ["O", 0.1519, 0.3425, 0.9646], ["O", 0.2533, 0.5521, 0.8147], ["O", 0.827, 0.0248, 0.6929], ["O", 0.9717, 0.6921, 0.729], ["Si", 0.7547, 0.8364, 0.7821], ["O", 0.1709, 0.8215, 0.6395], ["O", 0.7425, 0.4791, 0.7556], ["Si", 0.0827, 0.4428, 0.7481], ["O", 0.4641, 0.006, 0.9616], ["O", 0.7798, 0.729, 0.7617], ["Si", 0.3502, 0.5713, 0.8441], ["O", 0.8729, 0.9877, 0.7649], ["Si", 0.3138, 0.3406, 0.891], ["Si", 0.0577, 0.3875, 0.942], ["O", 0.706, 0.8711, 0.9619], ["Nb", 0.5017, 0.0647, 0.7217], ["O", 0.9561, 0.2412, 0.9237], ["Nb", 0.0852, 0.9808, 0.8965], ["Si", 0.6974, 0.4442, 0.7907], ["O", 0.9909, 0.4674, 0.9629], ["O", 0.315, 0.069, 0.7846], ["Si", 0.5508, 0.9277, 0.7662], ["O", 0.3181, 0.3474, 0.6913], ["O", 0.3278, 0.152, 0.9647], ["Si", 0.3457, 0.5878, 0.9286], ["O", 0.1689, 0.1931, 0.9001], ["O", 0.4634, 0.7339, 0.912], ["O", 0.9722, 0.0079, 0.6426], ["O", 0.0074, 0.4622, 0.7192], ["O", 0.5939, 0.8085, 0.7735], ["O", 0.7061, 0.5332, 0.9147], ["O", 0.6777, 0.0526, 0.7441], ["Si", 0.2411, 0.3108, 0.7236], ["O", 0.6499, 0.2353, 0.8662], ["Si", 0.8185, 0.6364, 0.889], ["Si", 0.1638, 0.63, 0.8046], ["O", 0.5399, 0.512, 0.9637], ["Si", 0.4799, 0.8232, 0.8823], ["Si", 0.6679, 0.7605, 0.846], ["O", 0.6728, 0.3651, 0.963], ["Si", 0.0047, 0.5979, 0.7053], ["O", 0.4195, 0.882, 0.7418], ["O", 0.0035, 0.0235, 0.9641], ["O", 0.0276, 0.5894, 0.8252], ["O", 0.7705, 0.8443, 0.817], ["O", 0.1736, 0.5166, 0.9205], ["O", 0.4686, 0.4888, 0.6408], ["Nb", 0.5441, 0.2004, 0.6649], ["O", 0.5855, 0.39, 0.6787], ["O", 0.2287, 0.4451, 0.7368], ["O", 0.8416, 0.5296, 0.8664], ["O", 0.9672, 0.7666, 0.9019], ["Si", 0.8307, 0.0123, 0.6572], ["O", 0.5161, 0.6273, 0.8332], ["O", 0.352, 0.2078, 0.6422], ["Si", 0.3172, 0.0071, 0.9493], ["O", 0.7789, 0.6325, 0.6442], ["O", 0.1811, 0.8597, 0.9635], ["O", 0.4731, 0.9647, 0.8901]]}, "structure_after_r2scan": {"lattice_angstrom": [[9.228, 5.328, 0.0], [-9.228, 5.328, 0.0], [0.0, 0.0, 45.285]], "sites_fractional": [["Si", 0.0042, 0.5045, 0.6042], ["Si", 0.1654, 0.8339, 0.6038], ["Si", 0.9951, 0.9991, 0.6061], ["Si", 0.1663, 0.333, 0.6053], ["Si", 0.3322, 0.6694, 0.6045], ["Si", 0.3345, 0.1704, 0.6048], ["Si", 0.4949, 0.499, 0.6057], ["Si", 0.6682, 0.8376, 0.606], ["Si", 0.4996, 0.0044, 0.6042], ["Si", 0.6704, 0.3317, 0.6023], ["Si", 0.823, 0.6571, 0.6094], ["Si", 0.832, 0.1644, 0.6048], ["C", 0.168, 0.6696, 0.5893], ["C", 0.3314, 0.0028, 0.5913], ["C", 0.165, 0.1651, 0.592], ["C", 0.3312, 0.5012, 0.5913], ["C", 0.5006, 0.8357, 0.5923], ["C", 0.5014, 0.3354, 0.5911], ["C", 0.6636, 0.6662, 0.5936], ["C", 0.8328, 0.9998, 0.5902], ["C", 0.6677, 0.1647, 0.5897], ["C", 0.8352, 0.5024, 0.5916], ["C", 0.9932, 0.8293, 0.594], ["C", 0.9997, 0.3336, 0.5924], ["Si", 0.167, 0.667, 0.5487], ["Si", 0.3329, 0.0008, 0.5494], ["Si", 0.166, 0.1658, 0.5498], ["Si", 0.3328, 0.5003, 0.5496], ["Si", 0.5004, 0.8339, 0.5498], ["Si", 0.5, 0.3337, 0.5494], ["Si", 0.6664, 0.6665, 0.5505], ["Si", 0.8331, 0.9998, 0.5493], ["Si", 0.667, 0.1656, 0.5488], ["Si", 0.8342, 0.5015, 0.5497], ["Si", 0.9975, 0.8317, 0.5505], ["Si", 0.0, 0.3332, 0.5498], ["C", 0.1667, 0.5, 0.5358], ["C", 0.3333, 0.8333, 0.5358], ["C", 0.1667, 1.0, 0.5358], ["C", 0.3333, 0.3333, 0.5358], ["C", 0.5, 0.6667, 0.5358], ["C", 0.5, 0.1667, 0.5358], ["C", 0.6667, 0.5, 0.5358], ["C", 0.8333, 0.8333, 0.5358], ["C", 0.6667, 1.0, 0.5358], ["C", 0.8333, 0.3333, 0.5358], ["C", 0.0, 0.6667, 0.5358], ["C", 0.0, 0.1667, 0.5358], ["Si", 0.1667, 0.5, 0.494], ["Si", 0.3333, 0.8333, 0.494], ["Si", 0.1667, 1.0, 0.494], ["Si", 0.3333, 0.3333, 0.494], ["Si", 0.5, 0.6667, 0.494], ["Si", 0.5, 0.1667, 0.494], ["Si", 0.6667, 0.5, 0.494], ["Si", 0.8333, 0.8333, 0.494], ["Si", 0.6667, 1.0, 0.494], ["Si", 0.8333, 0.3333, 0.494], ["Si", 0.0, 0.6667, 0.494], ["Si", 0.0, 0.1667, 0.494], ["C", 0.1667, 0.6667, 0.48], ["C", 0.3333, 0.0, 0.48], ["C", 0.1667, 0.1667, 0.48], ["C", 0.3333, 0.5, 0.48], ["C", 0.5, 0.8333, 0.48], ["C", 0.5, 0.3333, 0.48], ["C", 0.6667, 0.6667, 0.48], ["C", 0.8333, 0.0, 0.48], ["C", 0.6667, 0.1667, 0.48], ["C", 0.8333, 0.5, 0.48], ["C", 0.0, 0.8333, 0.48], ["C", 0.0, 0.3333, 0.48], ["Si", 0.1667, 0.6667, 0.4383], ["Si", 0.3333, 0.0, 0.4383], ["Si", 0.1667, 0.1667, 0.4383], ["Si", 0.3333, 0.5, 0.4383], ["Si", 0.5, 0.8333, 0.4383], ["Si", 0.5, 0.3333, 0.4383], ["Si", 0.6667, 0.6667, 0.4383], ["Si", 0.8333, 0.0, 0.4383], ["Si", 0.6667, 0.1667, 0.4383], ["Si", 0.8333, 0.5, 0.4383], ["Si", 0.0, 0.8333, 0.4383], ["Si", 0.0, 0.3333, 0.4383], ["C", 1.0, 0.5, 0.4246], ["C", 0.1667, 0.8333, 0.4246], ["C", 0.0, 0.0, 0.4246], ["C", 0.1667, 0.3333, 0.4246], ["C", 0.3333, 0.6667, 0.4246], ["C", 0.3333, 0.1667, 0.4246], ["C", 0.5, 0.5, 0.4246], ["C", 0.6667, 0.8333, 0.4246], ["C", 0.5, 1.0, 0.4246], ["C", 0.6667, 0.3333, 0.4246], ["C", 0.8333, 0.6667, 0.4246], ["C", 0.8333, 0.1667, 0.4246], ["Si", 1.0, 0.5, 0.3827], ["Si", 0.1667, 0.8333, 0.3827], ["Si", 0.0, 0.0, 0.3827], ["Si", 0.1667, 0.3333, 0.3827], ["Si", 0.3333, 0.6667, 0.3827], ["Si", 0.3333, 0.1667, 0.3827], ["Si", 0.5, 0.5, 0.3827], ["Si", 0.6667, 0.8333, 0.3827], ["Si", 0.5, 1.0, 0.3827], ["Si", 0.6667, 0.3333, 0.3827], ["Si", 0.8333, 0.6667, 0.3827], ["Si", 0.8333, 0.1667, 0.3827], ["C", 0.1667, 0.6667, 0.3688], ["C", 0.3333, 0.0, 0.3688], ["C", 0.1667, 0.1667, 0.3688], ["C", 0.3333, 0.5, 0.3688], ["C", 0.5, 0.8333, 0.3688], ["C", 0.5, 0.3333, 0.3688], ["C", 0.6667, 0.6667, 0.3688], ["C", 0.8333, 0.0, 0.3688], ["C", 0.6667, 0.1667, 0.3688], ["C", 0.8333, 0.5, 0.3688], ["C", 0.0, 0.8333, 0.3688], ["C", 0.0, 0.3333, 0.3688], ["H", 0.1667, 0.6667, 0.3452], ["H", 0.3333, 0.0, 0.3452], ["H", 0.1667, 0.1667, 0.3452], ["H", 0.3333, 0.5, 0.3452], ["H", 0.5, 0.8333, 0.3452], ["H", 0.5, 0.3333, 0.3452], ["H", 0.6667, 0.6667, 0.3452], ["H", 0.8333, 0.0, 0.3452], ["H", 0.6667, 0.1667, 0.3452], ["H", 0.8333, 0.5, 0.3452], ["H", 0.0, 0.8333, 0.3452], ["H", 0.0, 0.3333, 0.3452], ["Si", 0.9973, 0.4916, 0.9988], ["Si", 0.1676, 0.8334, 1.0], ["Si", 0.0008, 0.0033, 0.001], ["Si", 0.1639, 0.3324, 0.0008], ["Si", 0.3384, 0.6606, 0.9976], ["Si", 0.3336, 0.1658, 0.001], ["Si", 0.5058, 0.5009, 1.0], ["Si", 0.6732, 0.8391, 0.9983], ["Si", 0.4954, 0.9998, 0.9987], ["Si", 0.6674, 0.335, 0.9998], ["Si", 0.8342, 0.666, 0.0006], ["Si", 0.8287, 0.1635, 0.0023], ["C", 0.1682, 0.6633, 0.011], ["C", 0.3321, 0.9984, 0.015], ["C", 0.168, 0.1678, 0.0139], ["C", 0.3358, 0.4972, 0.0135], ["C", 0.5012, 0.8337, 0.0113], ["C", 0.5004, 0.3328, 0.014], ["C", 0.6687, 0.6701, 0.0137], ["C", 0.8346, 0.9997, 0.0153], ["C", 0.6617, 0.166, 0.0135], ["C", 0.8358, 0.4995, 0.0139], ["C", 0.0007, 0.8338, 0.013], ["C", 0.998, 0.3306, 0.0151], ["Si", 0.1671, 0.6658, 0.0544], ["Si", 0.3334, 0.9996, 0.0559], ["Si", 0.1668, 0.167, 0.0556], ["Si", 0.3341, 0.4995, 0.0552], ["Si", 0.5002, 0.8333, 0.0544], ["Si", 0.5, 0.3331, 0.0555], ["Si", 0.6669, 0.6678, 0.0553], ["Si", 0.8334, 0.9994, 0.056], ["Si", 0.6649, 0.1666, 0.0554], ["Si", 0.8339, 0.4995, 0.0554], ["Si", 0.9998, 0.8334, 0.0553], ["Si", 0.9995, 0.333, 0.0559], ["C", 0.1667, 0.5, 0.0694], ["C", 0.3333, 0.8333, 0.0694], ["C", 0.1667, 1.0, 0.0694], ["C", 0.3333, 0.3333, 0.0694], ["C", 0.5, 0.6667, 0.0694], ["C", 0.5, 0.1667, 0.0694], ["C", 0.6667, 0.5, 0.0694], ["C", 0.8333, 0.8333, 0.0694], ["C", 0.6667, 1.0, 0.0694], ["C", 0.8333, 0.3333, 0.0694], ["C", 0.0, 0.6667, 0.0694], ["C", 0.0, 0.1667, 0.0694], ["Si", 0.1667, 0.5, 0.1112], ["Si", 0.3333, 0.8333, 0.1112], ["Si", 0.1667, 1.0, 0.1112], ["Si", 0.3333, 0.3333, 0.1112], ["Si", 0.5, 0.6667, 0.1112], ["Si", 0.5, 0.1667, 0.1112], ["Si", 0.6667, 0.5, 0.1112], ["Si", 0.8333, 0.8333, 0.1112], ["Si", 0.6667, 1.0, 0.1112], ["Si", 0.8333, 0.3333, 0.1112], ["Si", 0.0, 0.6667, 0.1112], ["Si", 0.0, 0.1667, 0.1112], ["C", 0.1667, 0.6667, 0.1251], ["C", 0.3333, 0.0, 0.1251], ["C", 0.1667, 0.1667, 0.1251], ["C", 0.3333, 0.5, 0.1251], ["C", 0.5, 0.8333, 0.1251], ["C", 0.5, 0.3333, 0.1251], ["C", 0.6667, 0.6667, 0.1251], ["C", 0.8333, 0.0, 0.1251], ["C", 0.6667, 0.1667, 0.1251], ["C", 0.8333, 0.5, 0.1251], ["C", 0.0, 0.8333, 0.1251], ["C", 0.0, 0.3333, 0.1251], ["Si", 0.1667, 0.6667, 0.1668], ["Si", 0.3333, 0.0, 0.1668], ["Si", 0.1667, 0.1667, 0.1668], ["Si", 0.3333, 0.5, 0.1668], ["Si", 0.5, 0.8333, 0.1668], ["Si", 0.5, 0.3333, 0.1668], ["Si", 0.6667, 0.6667, 0.1668], ["Si", 0.8333, 0.0, 0.1668], ["Si", 0.6667, 0.1667, 0.1668], ["Si", 0.8333, 0.5, 0.1668], ["Si", 0.0, 0.8333, 0.1668], ["Si", 0.0, 0.3333, 0.1668], ["C", 1.0, 0.5, 0.1806], ["C", 0.1667, 0.8333, 0.1806], ["C", 0.0, 0.0, 0.1806], ["C", 0.1667, 0.3333, 0.1806], ["C", 0.3333, 0.6667, 0.1806], ["C", 0.3333, 0.1667, 0.1806], ["C", 0.5, 0.5, 0.1806], ["C", 0.6667, 0.8333, 0.1806], ["C", 0.5, 1.0, 0.1806], ["C", 0.6667, 0.3333, 0.1806], ["C", 0.8333, 0.6667, 0.1806], ["C", 0.8333, 0.1667, 0.1806], ["Si", 1.0, 0.5, 0.2224], ["Si", 0.1667, 0.8333, 0.2224], ["Si", 0.0, 0.0, 0.2224], ["Si", 0.1667, 0.3333, 0.2224], ["Si", 0.3333, 0.6667, 0.2224], ["Si", 0.3333, 0.1667, 0.2224], ["Si", 0.5, 0.5, 0.2224], ["Si", 0.6667, 0.8333, 0.2224], ["Si", 0.5, 1.0, 0.2224], ["Si", 0.6667, 0.3333, 0.2224], ["Si", 0.8333, 0.6667, 0.2224], ["Si", 0.8333, 0.1667, 0.2224], ["C", 0.1667, 0.6667, 0.2363], ["C", 0.3333, 0.0, 0.2363], ["C", 0.1667, 0.1667, 0.2363], ["C", 0.3333, 0.5, 0.2363], ["C", 0.5, 0.8333, 0.2363], ["C", 0.5, 0.3333, 0.2363], ["C", 0.6667, 0.6667, 0.2363], ["C", 0.8333, 0.0, 0.2363], ["C", 0.6667, 0.1667, 0.2363], ["C", 0.8333, 0.5, 0.2363], ["C", 0.0, 0.8333, 0.2363], ["C", 0.0, 0.3333, 0.2363], ["H", 0.1667, 0.6667, 0.26], ["H", 0.3333, 0.0, 0.26], ["H", 0.1667, 0.1667, 0.26], ["H", 0.3333, 0.5, 0.26], ["H", 0.5, 0.8333, 0.26], ["H", 0.5, 0.3333, 0.26], ["H", 0.6667, 0.6667, 0.26], ["H", 0.8333, 0.0, 0.26], ["H", 0.6667, 0.1667, 0.26], ["H", 0.8333, 0.5, 0.26], ["H", 0.0, 0.8333, 0.26], ["H", 0.0, 0.3333, 0.26], ["O", 0.9451, 0.2508, 0.752], ["Si", 0.8138, 0.6092, 0.7399], ["Si", 0.6814, 0.5076, 0.9502], ["O", 0.7679, 0.5555, 0.8129], ["Si", 0.7448, 0.5351, 0.6779], ["Nb", 0.8844, 0.0747, 0.7332], ["O", 0.3686, 0.434, 0.9187], ["Si", 0.3654, 0.9378, 0.8062], ["O", 0.2879, 0.0047, 0.9153], ["O", 0.1003, 0.5261, 0.7725], ["O", 0.5169, 0.3172, 0.791], ["Si", 0.1743, 0.6805, 0.6527], ["O", 0.8924, 0.9519, 0.9066], ["O", 0.8122, 0.1484, 0.9673], ["O", 0.2781, 0.3896, 0.8634], ["O", 0.8319, 0.1458, 0.641], ["O", 0.6176, 0.84, 0.8631], ["O", 0.3319, 0.2284, 0.7455], ["O", 0.7417, 0.6197, 0.7083], ["O", 0.6809, 0.3175, 0.6375], ["Si", 0.4153, 0.186, 0.7693], ["O", 0.6888, 0.8617, 0.6422], ["O", 0.4022, 0.0179, 0.8369], ["O", 0.0785, 0.1364, 0.7214], ["O", 0.3838, 0.0571, 0.6938], ["O", 0.5133, 0.9469, 0.7922], ["O", 0.8753, 0.503, 0.6849], ["O", 0.3567, 0.6368, 0.9625], ["O", 0.7461, 0.6859, 0.8679], ["Nb", 0.8619, 0.032, 0.9404], ["O", 0.6517, 0.1445, 0.6925], ["O", 0.1624, 0.6922, 0.6876], ["Nb", 0.4528, 0.0976, 0.8768], ["O", 0.764, 0.3343, 0.812], ["O", 0.8225, 0.6487, 0.9646], ["O", 0.0357, 0.5321, 0.6397], ["O", 0.1227, 0.9654, 0.861], ["O", 0.4172, 0.2594, 0.8818], ["Si", 0.8508, 0.485, 0.8331], ["O", 0.246, 0.7682, 0.8033], ["Si", 0.3285, 0.3365, 0.6567], ["O", 0.3381, 0.6691, 0.8614], ["O", 0.5284, 0.1614, 0.7483], ["O", 0.1853, 0.3269, 0.6415], ["O", 0.3177, 0.6778, 0.6408], ["O", 0.4991, 0.0316, 0.6398], ["O", 0.1493, 0.3367, 0.965], ["O", 0.2464, 0.5154, 0.8152], ["O", 0.8285, 0.0099, 0.6919], ["O", 0.9822, 0.6613, 0.7319], ["Si", 0.7561, 0.8093, 0.7819], ["O", 0.1721, 0.8215, 0.6396], ["O", 0.7423, 0.4528, 0.7568], ["Si", 0.086, 0.4146, 0.7477], ["O", 0.4661, 0.0011, 0.9624], ["O", 0.8059, 0.7135, 0.7639], ["Si", 0.3426, 0.5364, 0.8447], ["O", 0.8685, 0.9679, 0.7665], ["Si", 0.3057, 0.3126, 0.8925], ["Si", 0.0535, 0.3778, 0.9422], ["O", 0.7039, 0.867, 0.9624], ["Nb", 0.499, 0.028, 0.7202], ["O", 0.9544, 0.2315, 0.9234], ["Nb", 0.0828, 0.9597, 0.8977], ["Si", 0.6932, 0.4117, 0.7917], ["O", 0.9888, 0.4603, 0.963], ["O", 0.3164, 0.0304, 0.7842], ["Si", 0.5431, 0.8799, 0.7633], ["O", 0.3113, 0.3263, 0.6918], ["O", 0.3296, 0.1478, 0.9649], ["Si", 0.3431, 0.5668, 0.9294], ["O", 0.1614, 0.1687, 0.9032], ["O", 0.4669, 0.7044, 0.9115], ["O", 0.9731, 0.0016, 0.6423], ["O", 0.0489, 0.4576, 0.7164], ["O", 0.5932, 0.7645, 0.7701], ["O", 0.7015, 0.5211, 0.9151], ["O", 0.6697, 0.007, 0.7414], ["Si", 0.241, 0.2744, 0.7247], ["O", 0.6358, 0.1989, 0.8771], ["Si", 0.8166, 0.6157, 0.8892], ["Si", 0.1563, 0.5934, 0.8056], ["O", 0.5386, 0.5079, 0.9641], ["Si", 0.4688, 0.7898, 0.8821], ["Si", 0.6603, 0.7328, 0.8461], ["O", 0.6704, 0.3594, 0.9636], ["Si", 0.0172, 0.5811, 0.7056], ["O", 0.4119, 0.8409, 0.7392], ["O", 0.9994, 0.0196, 0.9643], ["O", 0.0204, 0.5529, 0.8264], ["O", 0.76, 0.8158, 0.8168], ["O", 0.1729, 0.5052, 0.9208], ["O", 0.4668, 0.4793, 0.642], ["Nb", 0.5448, 0.1907, 0.6662], ["O", 0.5917, 0.3808, 0.6811], ["O", 0.2287, 0.4005, 0.7422], ["O", 0.8335, 0.5009, 0.8675], ["O", 0.9677, 0.7437, 0.9017], ["Si", 0.8314, 0.0053, 0.6563], ["O", 0.5099, 0.5931, 0.8347], ["O", 0.3489, 0.1989, 0.6426], ["Si", 0.3209, 0.003, 0.9503], ["O", 0.7878, 0.6245, 0.6459], ["O", 0.1813, 0.8579, 0.9639], ["O", 0.446, 0.9204, 0.8904]]}, "definitions": "The barrier for holes is the channel's valence edge less the insulator's, and that for electrons is the insulator's conduction edge less the channel's. By our own rule, the glass's valence edge passes over one filled level for every 20 anions, which in oxides usually puts it 0.2 to 0.7 eV under the highest, and with nitrogen can put it further. Its conduction edge passes over up to as many empty levels that are spread over fewer than ten atoms.", "run_times": ["r²SCAN and HSE06 on the channel's crystal (8 atoms): 8 s on 16 vCPUs (Intel Xeon).", "melt, quench and vibrations of the glass with PET-MAD, 6 runs (124 atoms): 2,899 to 3,081 s each on 4 vCPUs (AMD EPYC).", "r²SCAN relaxation of the glass in the DFT code, 6 runs (124 atoms): 140 to 520 s each on 16 vCPUs (AMD EPYC, Intel Xeon).", "levels of the glass in the DFT code, once with HSE06 and twice with dielectric-dependent PBE0, 6 runs (124 atoms): 265 to 949 s each on 16 vCPUs (AMD EPYC, Intel Xeon).", "melt and quench of the insulator on the channel with PET-MAD, 10 runs (273 atoms): 760 to 2,359 s each on 16 vCPUs (AMD EPYC, Intel Xeon).", "r²SCAN relaxation of the stack in the DFT code, 10 runs (369 atoms): 163 to 709 s each on 16 vCPUs (AMD EPYC, Intel Xeon)."]}